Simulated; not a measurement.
{"series": "On chlorides, heavier halides and chlorinated surfaces, Hdmae hands one dmae to a metal atom, and leaves with one of the surface's halogen atoms", "what_changes": "the surface", "about": "These values are gathered from the members' own records, and the series may have further members that aren't given here. A pair of members is compared in the methods that have both. The methods disagree on it if two put it in opposite orders, each by more than any stated margin, and it's otherwise too close to tell if one is within that margin. Signs are counted likewise. A percentage is null where the mean size is within the margin. Agreement between methods doesn't show that they're right.", "quantities": [{"quantity": "the barrier from the lowest earlier minimum on the surface to the saddle, in eV", "methods_and_checks": ["A model of a step in thermal atomic layer etching. Materials and reagents are varied systematically, so this pair needn't be a known or workable etch. A star marks what is bound to the surface. Each gas is the one written molecule, though some would condense or form dimers, as those of Al and Ga do strongly. Plane-wave PAW DFT on slabs in the DFT code, with no zero-point terms. A learned potential proposed the structures, r²SCAN+rVV10 converged them, and any other method is a single point on those. This sort missed our check against the temperatures at which chlorosilanes begin to exchange Cl for F on fluoride powders, which tests only an order. Over 14 cases, the path's highest point over the free reagent in r²SCAN+rVV10 put 16 of 22 like pairs (73%) in the measured order, where the mark was 75% and chance gives 50%. No other reagent or sort of surface was tested. Si(CH₃)₄, which doesn't react, lay above SiCl₄ on 5 of the 5 fluorides that have both values, where the mark was 5 of 6. No single step's measured barrier was found. RPBE has no dispersion term, so can put a state that dispersion binds, as it does a large adsorbed molecule, far too high. The methods' agreement is therefore also counted without it. A search with twice the effort and another seed led DFT to a highest saddle or a product over 0.1 eV lower in 8 of 28 repeated cases (by up to 1.19 eV), and to another sort of outcome in 3. On bare oxides alone, it found a lower one in 4 of 7. "], "members": [{"member": "CuCl(110)", "note": "Cl* + Hdmae → dmae* + HCl. dmae is 2-dimethylaminoethoxide. H goes to a bridging Cl of the same Cu atom. The path starts with the metal atom's site already opened, whose barrier is unknown. In r²SCAN+rVV10 this path's own products lie 0.4 eV above the saddle. Its path's highest saddle is another motion's."}, {"member": "MgCl₂(10-14)", "note": "Cl* + Hdmae → dmae* + HCl. dmae is 2-dimethylaminoethoxide. H goes to a bridging Cl of the same Mg atom. A learned potential found a lower route with no saddle. In r²SCAN+rVV10 another proposed path, which the kept run didn't follow, has a saddle 0.7 eV lower. Its own record lists a doubt.", "r²SCAN+rVV10": 1.33, "HSE06-D3(BJ)": 1.34, "rev-vdW-DF2": 1.19, "RPBE": 1.09, "ωB97M-V": 1.49}, {"member": "NiCl₂(10-14)", "note": "Cl* + Hdmae → dmae* + HCl. dmae is 2-dimethylaminoethoxide. H goes to a bridging Cl of the same Ni atom. No path was converged up to one of its minima, so a higher saddle may lie there. HSE06-D3(BJ) is less sure here. Its own record lists a doubt. It counts from the gas bound at another site.", "r²SCAN+rVV10": 1.72, "HSE06-D3(BJ)": 1.72, "rev-vdW-DF2": 1.51, "RPBE": 1.19, "ωB97M-V": 1.87}, {"member": "chlorinated monoclinic HfO₂(-111), with 9.2 Cl per nm²", "note": "Cl* + Hdmae → dmae* + HCl. dmae is 2-dimethylaminoethoxide. H goes to a bridging Cl of the same Hf atom. It's on the prepared surface, which can rebuild to a lower form. Its own record lists a doubt.", "r²SCAN+rVV10": 1.35, "HSE06-D3(BJ)": 1.4, "rev-vdW-DF2": 1.17, "RPBE": 0.82, "ωB97M-V": 1.58}], "agreement": {"margin": 0.03, "all methods but RPBE": {"on_each_member's_sign": {"agree": 3, "disagree": 0}, "on_each_pair's_order": {"agree": 2, "disagree": 0, "too_close_to_tell": 1}}, "all methods": {"on_each_member's_sign": {"agree": 3, "disagree": 0}, "on_each_pair's_order": {"agree": 2, "disagree": 1}}, "HSE06-D3(BJ) against r²SCAN+rVV10": {"on_each_member's_sign": {"agree": 3, "disagree": 0}, "on_each_pair's_order": {"agree": 2, "disagree": 0, "too_close_to_tell": 1}, "mean_difference": 0.02, "mean_absolute_difference_as_percent_of_the_mean_size": 1.4, "mean_absolute_difference_in_changes_between_members_as_percent_of_their_mean_size": 12.8}, "rev-vdW-DF2 against r²SCAN+rVV10": {"on_each_member's_sign": {"agree": 3, "disagree": 0}, "on_each_pair's_order": {"agree": 2, "disagree": 0, "too_close_to_tell": 1}, "mean_difference": -0.177, "mean_absolute_difference_as_percent_of_the_mean_size": 12.0, "mean_absolute_difference_in_changes_between_members_as_percent_of_their_mean_size": 17.9}, "ωB97M-V against r²SCAN+rVV10": {"on_each_member's_sign": {"agree": 3, "disagree": 0}, "on_each_pair's_order": {"agree": 2, "disagree": 0, "too_close_to_tell": 1}, "mean_difference": 0.18, "mean_absolute_difference_as_percent_of_the_mean_size": 12.3, "mean_absolute_difference_in_changes_between_members_as_percent_of_their_mean_size": 20.5}, "RPBE against r²SCAN+rVV10": {"on_each_member's_sign": {"agree": 3, "disagree": 0}, "on_each_pair's_order": {"agree": 2, "disagree": 0, "too_close_to_tell": 1}, "mean_difference": -0.433, "mean_absolute_difference_as_percent_of_the_mean_size": 29.5, "mean_absolute_difference_in_changes_between_members_as_percent_of_their_mean_size": 74.4}}}, {"quantity": "the largest rise on the whole way from the reactants to the products, any desorption included, in eV", "methods_and_checks": ["A model of a step in thermal atomic layer etching. Materials and reagents are varied systematically, so this pair needn't be a known or workable etch. A star marks what is bound to the surface. Each gas is the one written molecule, though some would condense or form dimers, as those of Al and Ga do strongly. Plane-wave PAW DFT on slabs in the DFT code, with no zero-point terms. A learned potential proposed the structures, r²SCAN+rVV10 converged them, and any other method is a single point on those. This sort missed our check against the temperatures at which chlorosilanes begin to exchange Cl for F on fluoride powders, which tests only an order. Over 14 cases, the path's highest point over the free reagent in r²SCAN+rVV10 put 16 of 22 like pairs (73%) in the measured order, where the mark was 75% and chance gives 50%. No other reagent or sort of surface was tested. Si(CH₃)₄, which doesn't react, lay above SiCl₄ on 5 of the 5 fluorides that have both values, where the mark was 5 of 6. No single step's measured barrier was found. RPBE has no dispersion term, so can put a state that dispersion binds, as it does a large adsorbed molecule, far too high. The methods' agreement is therefore also counted without it. A search with twice the effort and another seed led DFT to a highest saddle or a product over 0.1 eV lower in 8 of 28 repeated cases (by up to 1.19 eV), and to another sort of outcome in 3. On bare oxides alone, it found a lower one in 4 of 7. "], "members": [{"member": "CuCl(110)", "note": "Cl* + Hdmae → dmae* + HCl. dmae is 2-dimethylaminoethoxide. H goes to a bridging Cl of the same Cu atom. The path starts with the metal atom's site already opened, whose barrier is unknown. In r²SCAN+rVV10 this path's own products lie 0.4 eV above the saddle. Its path ends far above the lowest product."}, {"member": "MgCl₂(10-14)", "note": "Cl* + Hdmae → dmae* + HCl. dmae is 2-dimethylaminoethoxide. H goes to a bridging Cl of the same Mg atom. A learned potential found a lower route with no saddle. In r²SCAN+rVV10 another proposed path, which the kept run didn't follow, has a saddle 0.7 eV lower. Its own record lists a doubt.", "r²SCAN+rVV10": 1.33, "HSE06-D3(BJ)": 1.34, "rev-vdW-DF2": 1.19, "RPBE": 1.09, "ωB97M-V": 1.49}, {"member": "NiCl₂(10-14)", "note": "Cl* + Hdmae → dmae* + HCl. dmae is 2-dimethylaminoethoxide. H goes to a bridging Cl of the same Ni atom. No path was converged up to one of its minima, so a higher saddle may lie there. HSE06-D3(BJ) is less sure here. Its own record lists a doubt. It counts from the gas bound at another site.", "r²SCAN+rVV10": 1.72, "HSE06-D3(BJ)": 1.72, "rev-vdW-DF2": 1.51, "RPBE": 1.19, "ωB97M-V": 1.87}, {"member": "chlorinated monoclinic HfO₂(-111), with 9.2 Cl per nm²", "note": "Cl* + Hdmae → dmae* + HCl. dmae is 2-dimethylaminoethoxide. H goes to a bridging Cl of the same Hf atom. It's on the prepared surface, which can rebuild to a lower form. Its own record lists a doubt.", "r²SCAN+rVV10": 1.35, "HSE06-D3(BJ)": 1.4, "rev-vdW-DF2": 1.17, "RPBE": 1.37, "ωB97M-V": 1.58}], "agreement": {"margin": 0.03, "all methods but RPBE": {"on_each_member's_sign": {"agree": 3, "disagree": 0}, "on_each_pair's_order": {"agree": 2, "disagree": 0, "too_close_to_tell": 1}}, "all methods": {"on_each_member's_sign": {"agree": 3, "disagree": 0}, "on_each_pair's_order": {"agree": 1, "disagree": 1, "too_close_to_tell": 1}}, "HSE06-D3(BJ) against r²SCAN+rVV10": {"on_each_member's_sign": {"agree": 3, "disagree": 0}, "on_each_pair's_order": {"agree": 2, "disagree": 0, "too_close_to_tell": 1}, "mean_difference": 0.02, "mean_absolute_difference_as_percent_of_the_mean_size": 1.4, "mean_absolute_difference_in_changes_between_members_as_percent_of_their_mean_size": 12.8}, "rev-vdW-DF2 against r²SCAN+rVV10": {"on_each_member's_sign": {"agree": 3, "disagree": 0}, "on_each_pair's_order": {"agree": 2, "disagree": 0, "too_close_to_tell": 1}, "mean_difference": -0.177, "mean_absolute_difference_as_percent_of_the_mean_size": 12.0, "mean_absolute_difference_in_changes_between_members_as_percent_of_their_mean_size": 17.9}, "ωB97M-V against r²SCAN+rVV10": {"on_each_member's_sign": {"agree": 3, "disagree": 0}, "on_each_pair's_order": {"agree": 2, "disagree": 0, "too_close_to_tell": 1}, "mean_difference": 0.18, "mean_absolute_difference_as_percent_of_the_mean_size": 12.3, "mean_absolute_difference_in_changes_between_members_as_percent_of_their_mean_size": 20.5}, "RPBE against r²SCAN+rVV10": {"on_each_member's_sign": {"agree": 3, "disagree": 0}, "on_each_pair's_order": {"agree": 1, "disagree": 1, "too_close_to_tell": 1}, "mean_difference": -0.25, "mean_absolute_difference_as_percent_of_the_mean_size": 18.0, "mean_absolute_difference_in_changes_between_members_as_percent_of_their_mean_size": 141.0}}}, {"quantity": "the saddle's energy from the gas, in eV", "methods_and_checks": ["A model of a step in thermal atomic layer etching. Materials and reagents are varied systematically, so this pair needn't be a known or workable etch. A star marks what is bound to the surface. Each gas is the one written molecule, though some would condense or form dimers, as those of Al and Ga do strongly. Plane-wave PAW DFT on slabs in the DFT code, with no zero-point terms. A learned potential proposed the structures, r²SCAN+rVV10 converged them, and any other method is a single point on those. This sort missed our check against the temperatures at which chlorosilanes begin to exchange Cl for F on fluoride powders, which tests only an order. Over 14 cases, the path's highest point over the free reagent in r²SCAN+rVV10 put 16 of 22 like pairs (73%) in the measured order, where the mark was 75% and chance gives 50%. No other reagent or sort of surface was tested. Si(CH₃)₄, which doesn't react, lay above SiCl₄ on 5 of the 5 fluorides that have both values, where the mark was 5 of 6. No single step's measured barrier was found. RPBE has no dispersion term, so can put a state that dispersion binds, as it does a large adsorbed molecule, far too high. The methods' agreement is therefore also counted without it. A search with twice the effort and another seed led DFT to a highest saddle or a product over 0.1 eV lower in 8 of 28 repeated cases (by up to 1.19 eV), and to another sort of outcome in 3. On bare oxides alone, it found a lower one in 4 of 7. "], "members": [{"member": "CuCl(110)", "note": "Cl* + Hdmae → dmae* + HCl. dmae is 2-dimethylaminoethoxide. H goes to a bridging Cl of the same Cu atom. The path starts with the metal atom's site already opened, whose barrier is unknown. In r²SCAN+rVV10 this path's own products lie 0.4 eV above the saddle. Its path's highest saddle is another motion's."}, {"member": "MgCl₂(10-14)", "note": "Cl* + Hdmae → dmae* + HCl. dmae is 2-dimethylaminoethoxide. H goes to a bridging Cl of the same Mg atom. A learned potential found a lower route with no saddle. In r²SCAN+rVV10 another proposed path, which the kept run didn't follow, has a saddle 0.7 eV lower. Its own record lists a doubt.", "r²SCAN+rVV10": -0.19, "HSE06-D3(BJ)": -0.11, "rev-vdW-DF2": -0.14, "RPBE": 0.76, "ωB97M-V": -0.13}, {"member": "NiCl₂(10-14)", "note": "Cl* + Hdmae → dmae* + HCl. dmae is 2-dimethylaminoethoxide. H goes to a bridging Cl of the same Ni atom. No path was converged up to one of its minima, so a higher saddle may lie there. HSE06-D3(BJ) is less sure here. Its own record lists a doubt.", "r²SCAN+rVV10": 0.13, "HSE06-D3(BJ)": 0.34, "rev-vdW-DF2": 0.19, "RPBE": 1.13, "ωB97M-V": 0.22}, {"member": "chlorinated monoclinic HfO₂(-111), with 9.2 Cl per nm²", "note": "Cl* + Hdmae → dmae* + HCl. dmae is 2-dimethylaminoethoxide. H goes to a bridging Cl of the same Hf atom. It's on the prepared surface, which can rebuild to a lower form. Its own record lists a doubt.", "r²SCAN+rVV10": 0.6, "HSE06-D3(BJ)": 0.65, "rev-vdW-DF2": 0.53, "RPBE": 1.37, "ωB97M-V": 0.76}], "agreement": {"margin": 0.03, "all methods but RPBE": {"on_each_member's_sign": {"agree": 3, "disagree": 0}, "on_each_pair's_order": {"agree": 3, "disagree": 0}}, "all methods": {"on_each_member's_sign": {"agree": 2, "disagree": 1}, "on_each_pair's_order": {"agree": 3, "disagree": 0}}, "HSE06-D3(BJ) against r²SCAN+rVV10": {"on_each_member's_sign": {"agree": 3, "disagree": 0}, "on_each_pair's_order": {"agree": 3, "disagree": 0}, "mean_difference": 0.113, "mean_absolute_difference_as_percent_of_the_mean_size": 37.0, "mean_absolute_difference_in_changes_between_members_as_percent_of_their_mean_size": 20.3}, "rev-vdW-DF2 against r²SCAN+rVV10": {"on_each_member's_sign": {"agree": 3, "disagree": 0}, "on_each_pair's_order": {"agree": 3, "disagree": 0}, "mean_difference": 0.0133, "mean_absolute_difference_as_percent_of_the_mean_size": 19.6, "mean_absolute_difference_in_changes_between_members_as_percent_of_their_mean_size": 16.5}, "ωB97M-V against r²SCAN+rVV10": {"on_each_member's_sign": {"agree": 3, "disagree": 0}, "on_each_pair's_order": {"agree": 3, "disagree": 0}, "mean_difference": 0.103, "mean_absolute_difference_as_percent_of_the_mean_size": 33.7, "mean_absolute_difference_in_changes_between_members_as_percent_of_their_mean_size": 12.7}, "RPBE against r²SCAN+rVV10": {"on_each_member's_sign": {"agree": 2, "disagree": 1}, "on_each_pair's_order": {"agree": 3, "disagree": 0}, "mean_difference": 0.907, "mean_absolute_difference_as_percent_of_the_mean_size": 295.7, "mean_absolute_difference_in_changes_between_members_as_percent_of_their_mean_size": 29.1}}}, {"quantity": "the adsorption energy, in eV"}, {"quantity": "the reaction energy, in eV"}]}